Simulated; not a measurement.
{"formula": "LiSrBO3", "space_group": "P2_1/c", "property": "relaxed structure and ground state", "method": {"name": "vdW-DF3-opt2", "program": "VASP 6.6.1", "in_general": "The crystal is relaxed with density functional theory in VASP, a plane-wave PAW code, using vdW-DF3-opt2, a nonlocal van der Waals functional, with spin. DFT starts from a learned potential's guess (PET-MAD or PET-OMat) where that lies near the starting structure, and from the starting structure too where the guess goes far. A few collinear magnetic orders are tried wherever a moment survives, and the relaxation keeps the starting symmetry unless such an order lowers it. All this is at 0 K, for perfectly ordered crystals, without zero-point energy, spin–orbit coupling or a Hubbard U. VASP gives the energies, forces and stresses, and our own optimiser moves the atoms and the cell, with the stress corrected for the finite cutoff."}, "values": {"volume_Å3_per_atom": 11.65, "density_g_per_cm3": 3.64, "formation_energy_eV_per_atom": -2.827, "band_gap_eV": 4.5, "least_direct_gap_eV": 4.75, "magnetic_order": "none"}, "structure": {"cell": {"a": 6.439, "b": 6.711, "c": 7.661, "beta": 122.36}, "sites": [["Li", "4e", 0.0927, 0.0913, 0.1947], ["Sr", "4e", 0.3335, 0.6242, 0.1353], ["B", "4e", 0.2372, 0.1354, 0.9261], ["O", "4e", 0.0582, 0.113, 0.7164], ["O", "4e", 0.2593, 0.5109, 0.5627], ["O", "4e", 0.3865, 0.1983, 0.4934]], "relaxed_in": "vdW-DF3-opt2", "starting_structure": "a measured one from the Crystallography Open Database", "before_relaxation": {"space_group": "P2_1/c", "cell": {"a": 6.48, "b": 6.68, "c": 7.702, "beta": 123.11}, "sites": [["Li", "4e", 0.0928, 0.0914, 0.193], ["Sr", "4e", 0.3344, 0.6238, 0.1324], ["B", "4e", 0.2384, 0.1326, 0.927], ["O", "4e", 0.0618, 0.1105, 0.7178], ["O", "4e", 0.2596, 0.5103, 0.5633], ["O", "4e", 0.3867, 0.2007, 0.494]]}}, "measured": ["Measured at an unlisted temperature: a = 6.480 Å, b = 6.680 Å, c = 7.702 Å and β = 123.11° (Cheng et al., Chemistry of Materials 13, 1841, 2001; COD 4001744). The relaxed volume is 0.1% larger. In the measured cell, the relaxed fractional coordinates put every atom within 0.03 Å of its measured place."], "notes_on_the_results": {"notes": ["Relaxed LiSrBO₃: space group P2_1/c, 24 atoms in the primitive cell, 11.65 Å³ per atom, 3.64 g/cm³", "Neighbours: Li has 5 O at 1.95 to 2.17 Å. Sr has 7 O at 2.50 to 2.70 Å. B has 3 O (1 at 1.38, 1 at 1.39 and 1 at 1.40 Å). O1 has 1 B at 1.40 Å, 2 Li at 2.00 and 2.01 Å and 2 Sr at 2.52 and 2.69 Å. O2 has 1 B at 1.39 Å, 2 Li at 1.95 and 2.13 Å and 2 Sr at 2.50 and 2.56 Å. O3 has 1 B at 1.38 Å, 1 Li at 2.17 Å and 3 Sr (2 at 2.53 and 1 at 2.70 Å). The shortest Li–B distance is 2.36 Å, Li–Li 2.83 Å, Sr–B 3.00 Å, Li–Sr 3.18 Å and Sr–Sr 3.86 Å.", "Formation energy: −2.827 eV per atom, from bcc Li (space group Im-3m), fcc Sr (space group Fm-3m), α-rhombohedral B (space group R-3m) and O₂ molecules.", "Magnetism: no moments survive from a start with parallel spins.", "Band gap (vdW-DF3-opt2): 4.50 eV, indirect, from the zone-boundary point k = (0.5, 0, 0) to Γ. The least direct gap is 4.75 eV, at a point near k = (0.02, 0, 0.06). Here k is in the reciprocal axes of the conventional cell."]}, "run_times": {"this_calculation": ["The learned potential PET-MAD, first guess at the structure, which DFT may not use (24 atoms): 10 s on 4 vCPUs (Intel Xeon).", "VASP, vdW-DF3-opt2 single point, 2 runs (24 atoms): 97 s (72 k-points) and 1.7 min (3×3×3 k-mesh, spin-polarised, light settings) on 32 vCPUs (AMD EPYC).", "The learned potential PET-OMat, finite-difference Hessian to precondition DFT's relaxation (24 atoms): 11 s on 4 vCPUs (AMD EPYC).", "VASP, vdW-DF3-opt2 relaxation (24 atoms, 3×3×3 k-mesh, 4 steps): 2.6 min on 32 vCPUs (AMD EPYC).", "VASP, vdW-DF3-opt2 single point with band energies (24 atoms, 36 k-points, bands at 109 k-points): 2.8 min on 32 vCPUs (AMD EPYC).", "Together these used 4.7 vCPU-hours."]}}